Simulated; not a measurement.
{"formula": "NaGd2F7", "space_group": "R-3m", "property": "Bader charges", "method": {"name": "r²SCAN, with Bader's analysis of the density", "program": "our DFT code", "known_error": "In our tests on over 100 crystals, our DFT code's and VASP's mean charges of an element differed by 0.01 e in the median, and by about 0.3 e at most, in perchlorates, where our DFT code's match a calculation with all the electrons."}, "notes": ["A Bader charge is not an oxidation state: in a salt it's usually smaller, and in an alloy it also counts how the atoms share the space.", "Our own script averages the atoms' charges, and gives any maximum of the density on a bond between two like atoms of a non-metal or metalloid to those atoms.", "The remaining notes are on the crystal's structure and ground state.", "The gap of a halide in r²SCAN is typically 25 to 35% too narrow, by our tests.", "r²SCAN can choose the wrong magnetic order, or give one to a crystal that really has none."], "caution": "The crystal's structure or ground state is in some doubt; see the notes after the results.", "values": {"mean_charges_e": {"Na": 0.92, "Gd": 2.36, "F": -0.81}, "mean_basin_volumes_Å3": {"Na": 8.8, "Gd": 14.0, "F": 15.6}}, "structure": {"cell": {"a": 3.993, "c": 31.982}, "sites": [["Na", "3a", 0, 0, 0], ["Gd", "6c", 0, 0, 0.4301], ["F", "3b", 0, 0, 0.5], ["F", "6c", 0, 0, 0.0794], ["F", "6c", 0, 0, 0.2217], ["F", "6c", 0, 0, 0.3624]], "relaxed_in": "r²SCAN", "starting_structure": "a calculated one, made by putting other elements into a structure from the Materials Project or the Crystallography Open Database and relaxing it with the learned potential PET-OMat"}, "ground_state": {"method": "r²SCAN", "program": "our DFT code", "energy_above_hull_meV_per_atom": 78, "magnetic_order": "antiferromagnetic", "kind_of_order_is_decided_in_this_method": false}, "notes_on_the_results": {"notes": ["The remaining notes are on the crystal's structure and ground state.", "The magnetic order is undecided, since the lowest states are too close to rank with confidence.", "The gap depends on the order: in r²SCAN and on the same k-points, another state, with a net moment of 14.0 μB per formula unit, has a gap that is 0.15 eV narrower."]}, "run_times": {"this_property": ["Our DFT code, r²SCAN single point with Bader charges (10 atoms, 338 k-points, spin-polarised): 1.7 min on 4 vCPUs (Intel Xeon)."]}}